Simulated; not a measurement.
{"formula": "CeRh2B2C", "space_group": "I4/mmm", "property": "altermagnetism and spin splitting", "method": {"name": "r²SCAN", "program": "dft", "known_error": "Its classing of a given order agreed with a second analysis for all 137 antiferromagnets in our tests, so it is as sure as the calculated order and structure."}, "notes": ["In the calculated order, spins are opposed in all of the Ce–Ce pairs at 3.84 Å and in none at 5.44 Å. The real crystal's pattern can be another.", "The remaining notes are on the crystal's structure and ground state.", "r²SCAN leaves the 4f electron of trivalent Ce at the Fermi level, which can make an insulator a metal. A partly filled 4f shell has several states in r²SCAN, and a calculation can end in one that is up to 0.1 eV per atom above the lowest.", "r²SCAN can give a metal moments that are too large, or that the real one lacks, and can choose the wrong order."], "structure": {"cell": {"a": 3.843, "c": 10.17}, "sites": [["Ce", "2a", 0, 0, 0], ["Rh", "4d", 0, 0.5, 0.25], ["B", "4e", 0, 0, 0.3522], ["C", "2b", 0, 0, 0.5]], "relaxed_in": "r²SCAN", "starting_structure": "a measured one from the Crystallography Open Database"}, "values": {"is_altermagnet": false, "largest_spin_moment_within_a_sphere_μB": 0.55}, "ground_state": {"method": "r²SCAN", "program": "dft", "energy_above_hull_meV_per_atom": 0, "magnetic_order": "antiferromagnetic"}, "notes_on_the_results": {"notes": ["It isn't an altermagnet, since a translation takes one spin's atoms to the other's, which makes the two spins' bands the same at every k-point. None of the orders that were searched is one."]}}